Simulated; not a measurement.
{"material": "amorphous Si₀.₇B₀.₃O₁.₈₅ on monolayer WSe₂", "family": "amorphous insulators on monolayer channels", "design": {"channel": "WSe2", "host": "Si", "guest": "B", "share": 0.3, "nitrogen": 0}, "what": "one periodic stack of amorphous Si₀.₇B₀.₃O₁.₈₅ and monolayer WSe₂, with two interfaces", "formula": "W12B14H8O91Se24Si33", "method": "A stack is periodic, with one perfect trigonal prismatic sheet of 12 formula units between the two faces of a film of the insulator. The film was melted and quenched alone by the learned potential PET-MAD, with every mass set to 25 u, and four hydrogens on each face, which extra anions balance (two H₂O in an oxide). Restraints kept it within 21 Å, the anions apart, and each hydrogen on an anion near its face. That potential, with D3's dispersion, laid the sheet on the film and set the stack's height. Then r²SCAN+rVV10 relaxed its atoms for up to about eight steps at Γ, and r²SCAN at one other k-point lined up the sheet and the film's middle by the potentials at their atoms. The insulator's edges are medians over 6 cells of the glass alone, which PET-MAD quenched and r²SCAN relaxed. They are from PBE0 with 1/ε∞ of exact exchange, in one snapshot of PET-MAD's zero-point and 300 K vibrations. The sheet is cut from the 2H crystal, as r²SCAN+rVV10 relaxes that. Its edges are the free sheet's in HSE06, each moved as spin–orbit coupling moves r²SCAN's. The code is our DFT code, but for the crystal, the spin–orbit shifts and the glass's ε∞, which are VASP's. VASP is version 6.6.1, in our patched build r9 for the channel, and its unpatched build for the permittivity. Stacks and cells of the glass are tested by their structures, with limits of our own, and those that fail are left out of the means. A stack fails if its film flew apart in the melt, if its film is polarised, if it holds a molecule of N₂, or if it partly crystallised. A cell of the glass fails for either of the last two reasons, and also counts as partly crystallised if neighbouring cations' bond-order vectors q₆ overlap by over 0.5 on average. One with a bond between two anions is also run in r²SCAN on 2×2×2 k-points, and fails unless it has a gap of at least 0.5 eV there. Any that fail several tests are counted under only one. The method's own check against measurements was made without these tests. A film counts as polarised if its ions' formal charges, such as −2 for O, add up to a dipole of over 15 e Å, or if its potential varies by over 1 eV with depth. That potential is r²SCAN's at the atoms, less the bulk glass's, averaged over each of six layers 3 Å deep, and without the part that the two surfaces share in the median of this design's films.", "check_against_measurements": {"summary": "This method failed its check, against 20 barriers for holes by photoemission on MoS₂ and WS₂ of one or more layers. A change of insulator was 1.31 eV off (root mean square), where 0.5 was allowed and predicting no change gives 1.28. The values were 1.0 eV off, and the worst, one each of TiO₂ and ZnO, 2.5 eV. Three changes of channel on silica were 0.95 eV off, against 0.57. Six conduction edges by internal photoemission were from 0.4 eV too low to 1.4 eV too high. These figures are from before hydrogen was tethered to the anions in the melt. The channel's gap, which the barrier for electrons subtracts, is unchecked, as are the density, the permittivity and the bonds.", "properties": {}}, "caveats": ["A stack has a gap if r²SCAN gives it over 0.3 eV at its one k-point. The others are averaged in, and the mean is unsound if they are the majority.", "By our own rule, a cell is partly crystallised if its cations' strongest Bragg peak is over half a perfect crystal's. Glassy ones have 0.15 to 0.4 of it, and some lie between.", "The hybrid's gaps of these glasses can miss those of real films by about 2 eV either way. Silica's is 9.9 eV against a measured 8.9 (Afanas'ev and Stesmans, 2000).", "The quick quench leaves defects in some films, such as molecules of water, or silicon with under four anions."], "caution": "Some of these results are doubtful; see the notes after them.", "against_photoemission": "This very pair wasn't compared. In the check's SiO₂ on multilayer WSe₂, the insulator's conduction edge over the channel's valence edge is 0.41 eV below one group's measured value. This design may miss by another amount.", "this_stack": {"electron_barrier_ev": 2.9, "hole_barrier_ev": 5.612, "r2scan_gap_at_one_k_point_ev": 2.301}, "mean_of_all_stacks": {"electron_barrier_ev": 2.665, "hole_barrier_ev": 5.848, "percent_with_a_gap": 100.0}, "stacks_in_the_mean": "4 of 16", "partly_crystallised": false, "strongest_bragg_peak_of_the_cations": 0.2, "closest_pair_across_without_hydrogen": {"atoms": "Se–O", "angstrom": 3.03}, "hydrogens_on_no_anion": 0, "oxygens_with_two_or_more_hydrogens": 0, "silicons_with_under_four_anions": 0, "quench_ps": 13.8, "structure_from_learned_potential": {"lattice_angstrom": [[11.424, 0.0, 0.0], [-5.712, 9.894, 0.0], [0.0, 0.0, 26.255]], "sites_fractional": [["W", 0.1786, 0.6679, 0.065], ["Se", 0.8458, 0.3359, 0.002], ["Se", 0.8445, 0.3345, 0.1284], ["W", 0.3455, 0.0008, 0.0647], ["Se", 0.0115, 0.6675, 0.0019], ["Se", 0.0119, 0.6684, 0.1285], ["W", 0.1786, 0.1687, 0.0651], ["Se", 0.8451, 0.834, 0.0014], ["Se", 0.845, 0.8348, 0.1276], ["W", 0.3444, 0.501, 0.0646], ["Se", 0.0123, 0.1686, 0.0016], ["Se", 0.0109, 0.1675, 0.128], ["W", 0.5107, 0.8344, 0.064], ["Se", 0.178, 0.5012, 0.0015], ["Se", 0.1787, 0.5016, 0.1284], ["W", 0.5109, 0.3346, 0.0654], ["Se", 0.179, 0.002, 0.0021], ["Se", 0.179, 0.001, 0.1278], ["W", 0.6781, 0.6674, 0.0645], ["Se", 0.345, 0.3344, 0.0015], ["Se", 0.3444, 0.335, 0.1286], ["W", 0.8451, 0.0013, 0.0644], ["Se", 0.5113, 0.6672, 0.0008], ["Se", 0.5117, 0.6685, 0.1269], ["W", 0.6783, 0.1687, 0.0646], ["Se", 0.344, 0.8339, 0.001], ["Se", 0.3454, 0.8345, 0.1281], ["W", 0.8447, 0.5015, 0.0652], ["Se", 0.5117, 0.1688, 0.0016], ["Se", 0.5116, 0.1676, 0.1282], ["W", 0.0117, 0.8343, 0.065], ["Se", 0.6771, 0.4998, 0.0022], ["Se", 0.6782, 0.502, 0.1285], ["W", 0.0119, 0.3351, 0.0651], ["Se", 0.6787, 0.002, 0.001], ["Se", 0.6776, 0.0012, 0.1271], ["B", 0.5843, 0.26, 0.4367], ["Si", 0.0207, 0.3256, 0.6499], ["Si", 0.1063, 0.9655, 0.2735], ["O", 0.5777, 0.4315, 0.5592], ["B", 0.3661, 0.0859, 0.3133], ["Si", 0.377, 0.4048, 0.4361], ["Si", 0.4898, 0.0832, 0.6386], ["O", 0.4326, 0.2164, 0.3304], ["O", 0.9173, 0.695, 0.6347], ["O", 0.1663, 0.7781, 0.6052], ["O", 0.0573, 0.1122, 0.8643], ["O", 0.0991, 0.5879, 0.3448], ["Si", 0.7443, 0.7776, 0.4357], ["Si", 0.249, 0.4964, 0.818], ["Si", 0.2083, 0.6937, 0.7615], ["O", 0.4564, 0.7074, 0.245], ["O", 0.9321, 0.7911, 0.7358], ["O", 0.2388, 0.0016, 0.7188], ["O", 0.3931, 0.9923, 0.3346], ["Si", 0.6843, 0.9694, 0.3744], ["O", 0.67, 0.9368, 0.3139], ["B", 0.7258, 0.9609, 0.2669], ["O", 0.2741, 0.4508, 0.7622], ["O", 0.0482, 0.9902, 0.3267], ["O", 0.8949, 0.2139, 0.8821], ["O", 0.328, 0.6199, 0.3262], ["O", 0.8989, 0.8922, 0.8151], ["O", 0.6402, 0.2779, 0.7351], ["O", 0.6991, 0.6429, 0.6635], ["O", 0.9333, 0.2089, 0.6917], ["O", 0.0514, 0.8074, 0.2618], ["B", 0.5652, 0.4993, 0.2652], ["B", 0.9622, 0.8106, 0.5019], ["O", 0.2838, 0.8382, 0.5185], ["O", 0.3052, 0.6763, 0.7211], ["Si", 0.5943, 0.601, 0.7107], ["O", 0.7393, 0.4672, 0.6411], ["O", 0.3635, 0.6638, 0.4731], ["O", 0.0881, 0.0781, 0.4196], ["O", 0.3111, 0.3402, 0.5668], ["Si", 0.9448, 0.6618, 0.7527], ["O", 0.3483, 0.7059, 0.5902], ["O", 0.1209, 0.959, 0.6402], ["O", 0.6501, 0.4484, 0.268], ["O", 0.3267, 0.2499, 0.45], ["Si", 0.0476, 0.8179, 0.6077], ["Si", 0.5782, 0.1187, 0.7446], ["O", 0.6905, 0.2184, 0.8903], ["O", 0.168, 0.4413, 0.6722], ["O", 0.1091, 0.1816, 0.5108], ["O", 0.819, 0.594, 0.9001], ["O", 0.9515, 0.3501, 0.3869], ["Si", 0.7628, 0.5287, 0.4231], ["Si", 0.7713, 0.3575, 0.6162], ["O", 0.5123, 0.031, 0.6935], ["O", 0.6754, 0.7212, 0.7542], ["O", 0.9743, 0.1682, 0.3545], ["O", 0.7687, 0.9017, 0.3981], ["O", 0.5929, 0.7338, 0.454], ["O", 0.172, 0.4407, 0.5225], ["B", 0.8251, 0.2831, 0.8789], ["O", 0.9445, 0.6437, 0.8142], ["O", 0.9896, 0.8348, 0.5531], ["O", 0.4617, 0.485, 0.4864], ["Si", 0.2231, 0.5231, 0.4689], ["O", 0.0478, 0.7865, 0.4716], ["O", 0.4754, 0.594, 0.5781], ["O", 0.9148, 0.3762, 0.635], ["O", 0.6355, 0.2106, 0.6239], ["O", 0.2318, 0.6721, 0.2667], ["O", 0.4361, 0.4264, 0.2832], ["O", 0.0279, 0.8742, 0.8916], ["O", 0.2919, 0.8968, 0.4236], ["O", 0.9595, 0.1915, 0.7885], ["O", 0.362, 0.1096, 0.6441], ["O", 0.2247, 0.2488, 0.34], ["Si", 0.0851, 0.122, 0.3612], ["Si", 0.1823, 0.1316, 0.4701], ["O", 0.8571, 0.8212, 0.4806], ["O", 0.7386, 0.6507, 0.4046], ["O", 0.7845, 0.3855, 0.5555], ["O", 0.6892, 0.8546, 0.2342], ["B", 0.4527, 0.6987, 0.5685], ["O", 0.2675, 0.8404, 0.7863], ["Si", 0.8343, 0.5206, 0.85], ["Si", 0.6718, 0.4208, 0.7572], ["Si", 0.2873, 0.9881, 0.7753], ["O", 0.4386, 0.9628, 0.5975], ["Si", 0.0456, 0.9728, 0.8435], ["O", 0.248, 0.4269, 0.4299], ["O", 0.0513, 0.0249, 0.2287], ["B", 0.4989, 0.7322, 0.4852], ["O", 0.0761, 0.6662, 0.7294], ["B", 0.8991, 0.2175, 0.3758], ["O", 0.8158, 0.5275, 0.7324], ["O", 0.3886, 0.5758, 0.8502], ["Si", 0.4568, 0.4621, 0.5484], ["O", 0.7096, 0.1017, 0.7578], ["Si", 0.6773, 0.4053, 0.5225], ["O", 0.1854, 0.0103, 0.813], ["O", 0.8194, 0.0887, 0.2513], ["O", 0.5617, 0.4603, 0.7383], ["Si", 0.1594, 0.3069, 0.5509], ["Si", 0.2978, 0.5329, 0.7086], ["Si", 0.3872, 0.3299, 0.3334], ["Si", 0.4346, 0.9859, 0.3938], ["Si", 0.8572, 0.1197, 0.7413], ["O", 0.4518, 0.0817, 0.7839], ["O", 0.4523, 0.4323, 0.3818], ["Si", 0.212, 0.884, 0.4764], ["O", 0.5315, 0.9184, 0.3953], ["B", 0.3523, 0.67, 0.2763], ["O", 0.6927, 0.436, 0.8186], ["O", 0.1793, 0.5887, 0.8078], ["Si", 0.8336, 0.8436, 0.7583], ["Si", 0.31, 0.8233, 0.5779], ["Si", 0.0147, 0.2213, 0.8462], ["O", 0.766, 0.1312, 0.3856], ["O", 0.4504, 0.5777, 0.6901], ["O", 0.5338, 0.7924, 0.5323], ["O", 0.5162, 0.135, 0.4167], ["O", 0.5879, 0.2708, 0.4887], ["O", 0.0586, 0.2685, 0.5991], ["O", 0.9041, 0.5544, 0.4005], ["O", 0.1472, 0.3679, 0.8516], ["O", 0.8408, 0.9724, 0.7305], ["B", 0.2403, 0.0234, 0.6674], ["Si", 0.0151, 0.5092, 0.3956], ["B", 0.2075, 0.6213, 0.3171], ["O", 0.8873, 0.4157, 0.8641], ["O", 0.1106, 0.5533, 0.4455], ["O", 0.6145, 0.6255, 0.2439], ["O", 0.6503, 0.3744, 0.4069], ["B", 0.7867, 0.6019, 0.6461], ["O", 0.7635, 0.5329, 0.4851], ["O", 0.271, 0.0475, 0.2754], ["O", 0.2215, 0.0255, 0.4934], ["B", 0.5845, 0.7258, 0.2426], ["H", 0.1135, 0.7737, 0.2656], ["H", 0.8327, 0.0921, 0.2149], ["H", 0.0007, 0.0656, 0.2413], ["H", 0.7407, 0.5142, 0.2579], ["H", 0.0961, 0.9123, 0.9179], ["H", 0.8812, 0.6911, 0.8997], ["H", 0.4714, 0.6217, 0.8312], ["H", 0.6565, 0.1257, 0.8999]]}, "structure_after_r2scan": {"lattice_angstrom": [[11.424, 0.0, 0.0], [-5.712, 9.894, 0.0], [0.0, 0.0, 26.255]], "sites_fractional": [["W", 0.1859, 0.6608, 0.0643], ["Se", 0.8528, 0.3283, 0.0008], ["Se", 0.8524, 0.3276, 0.128], ["W", 0.3534, 0.9933, 0.0646], ["Se", 0.0193, 0.6605, 0.0007], ["Se", 0.0192, 0.6606, 0.1281], ["W", 0.1856, 0.1611, 0.0649], ["Se", 0.8522, 0.827, 0.0005], ["Se", 0.8524, 0.8271, 0.1281], ["W", 0.3518, 0.4932, 0.0642], ["Se", 0.0197, 0.1609, 0.0007], ["Se", 0.0181, 0.1611, 0.1278], ["W", 0.5182, 0.8271, 0.0637], ["Se", 0.1856, 0.494, 0.0004], ["Se", 0.1857, 0.494, 0.128], ["W", 0.5176, 0.326, 0.0651], ["Se", 0.1868, 0.9947, 0.0017], ["Se", 0.1863, 0.9932, 0.1279], ["W", 0.6861, 0.661, 0.064], ["Se", 0.352, 0.3265, 0.0009], ["Se", 0.3518, 0.3276, 0.1288], ["W", 0.8527, 0.9936, 0.0641], ["Se", 0.5187, 0.66, 0.0003], ["Se", 0.5191, 0.6611, 0.1267], ["W", 0.6856, 0.1616, 0.0641], ["Se", 0.3517, 0.8271, 0.0003], ["Se", 0.3526, 0.8266, 0.1282], ["W", 0.8527, 0.4942, 0.0643], ["Se", 0.5184, 0.1608, 0.0009], ["Se", 0.5192, 0.16, 0.1286], ["W", 0.0184, 0.8266, 0.0645], ["Se", 0.6833, 0.4914, 0.0014], ["Se", 0.6864, 0.4948, 0.1275], ["W", 0.019, 0.3276, 0.0642], ["Se", 0.6859, 0.9947, 0.0004], ["Se", 0.6851, 0.9941, 0.1271], ["B", 0.5813, 0.2636, 0.4386], ["Si", 0.0209, 0.3294, 0.6506], ["Si", 0.1131, 0.9724, 0.2731], ["O", 0.5797, 0.4397, 0.5604], ["B", 0.3698, 0.0946, 0.3145], ["Si", 0.3739, 0.4061, 0.4369], ["Si", 0.4885, 0.0881, 0.6386], ["O", 0.4332, 0.2236, 0.3333], ["O", 0.9153, 0.6988, 0.635], ["O", 0.1639, 0.7814, 0.6057], ["O", 0.0554, 0.1147, 0.865], ["O", 0.104, 0.5985, 0.347], ["Si", 0.7422, 0.7799, 0.4358], ["Si", 0.2456, 0.5011, 0.8178], ["Si", 0.2054, 0.697, 0.7615], ["O", 0.4576, 0.7002, 0.2476], ["O", 0.9331, 0.7973, 0.7351], ["O", 0.2369, 0.0033, 0.7186], ["O", 0.3961, 0.0003, 0.3358], ["Si", 0.6829, 0.9728, 0.3749], ["O", 0.6673, 0.9375, 0.315], ["B", 0.7256, 0.9528, 0.2685], ["O", 0.2685, 0.4525, 0.762], ["O", 0.0529, 0.9918, 0.3272], ["O", 0.8982, 0.2233, 0.8833], ["O", 0.3318, 0.6279, 0.3297], ["O", 0.8991, 0.8954, 0.8153], ["O", 0.6382, 0.2829, 0.7351], ["O", 0.6955, 0.6437, 0.6631], ["O", 0.9353, 0.2148, 0.693], ["O", 0.0621, 0.816, 0.2608], ["B", 0.5415, 0.4772, 0.2564], ["B", 0.9595, 0.8127, 0.5022], ["O", 0.2809, 0.8405, 0.5186], ["O", 0.3039, 0.6806, 0.7216], ["Si", 0.5931, 0.6052, 0.7111], ["O", 0.7396, 0.47, 0.6415], ["O", 0.3597, 0.6636, 0.4721], ["O", 0.0841, 0.0787, 0.4207], ["O", 0.3116, 0.3433, 0.5682], ["Si", 0.9439, 0.667, 0.7525], ["O", 0.3468, 0.7105, 0.5904], ["O", 0.1202, 0.9634, 0.6398], ["O", 0.5958, 0.3976, 0.2466], ["O", 0.325, 0.251, 0.4502], ["Si", 0.0453, 0.8215, 0.608], ["Si", 0.5778, 0.1238, 0.7447], ["O", 0.6896, 0.2213, 0.8875], ["O", 0.168, 0.4473, 0.6718], ["O", 0.1095, 0.1848, 0.5119], ["O", 0.8153, 0.6026, 0.8991], ["O", 0.9567, 0.3535, 0.383], ["Si", 0.7615, 0.5312, 0.4233], ["Si", 0.7711, 0.3609, 0.6162], ["O", 0.5126, 0.0368, 0.6933], ["O", 0.6774, 0.7255, 0.7535], ["O", 0.9686, 0.1626, 0.3539], ["O", 0.7669, 0.9059, 0.3997], ["O", 0.5895, 0.7324, 0.4537], ["O", 0.1726, 0.4439, 0.5241], ["B", 0.8256, 0.2896, 0.8791], ["O", 0.9446, 0.6489, 0.8138], ["O", 0.9875, 0.8376, 0.5533], ["O", 0.4586, 0.4859, 0.4873], ["Si", 0.2191, 0.5226, 0.4696], ["O", 0.045, 0.7884, 0.4718], ["O", 0.4734, 0.5988, 0.5779], ["O", 0.9135, 0.3776, 0.635], ["O", 0.6339, 0.2145, 0.6229], ["O", 0.2417, 0.6861, 0.2699], ["O", 0.4251, 0.4265, 0.2843], ["O", 0.0292, 0.877, 0.8914], ["O", 0.29, 0.8997, 0.4239], ["O", 0.9582, 0.1958, 0.7899], ["O", 0.3611, 0.1149, 0.6445], ["O", 0.2214, 0.2513, 0.3428], ["Si", 0.0822, 0.1208, 0.3617], ["Si", 0.1802, 0.1338, 0.4705], ["O", 0.8542, 0.8232, 0.4812], ["O", 0.7391, 0.6542, 0.4047], ["O", 0.7857, 0.3918, 0.5557], ["O", 0.6926, 0.8413, 0.2393], ["B", 0.4502, 0.703, 0.5679], ["O", 0.2647, 0.8437, 0.7863], ["Si", 0.8343, 0.5278, 0.8505], ["Si", 0.6707, 0.4261, 0.7576], ["Si", 0.2855, 0.9917, 0.7754], ["O", 0.4357, 0.9668, 0.5977], ["Si", 0.0452, 0.9763, 0.8442], ["O", 0.2424, 0.4242, 0.4315], ["O", 0.0594, 0.0341, 0.2291], ["B", 0.4952, 0.7327, 0.4842], ["O", 0.0742, 0.6698, 0.7286], ["B", 0.8986, 0.2189, 0.3743], ["O", 0.8136, 0.5336, 0.7322], ["O", 0.3867, 0.5986, 0.8466], ["Si", 0.4562, 0.4663, 0.5493], ["O", 0.7097, 0.1077, 0.7576], ["Si", 0.6775, 0.4119, 0.5234], ["O", 0.1847, 0.0155, 0.8127], ["O", 0.8185, 0.0783, 0.2509], ["O", 0.5592, 0.4638, 0.7387], ["Si", 0.1598, 0.3096, 0.5522], ["Si", 0.2967, 0.5375, 0.7092], ["Si", 0.383, 0.3336, 0.3348], ["Si", 0.4343, 0.9906, 0.3949], ["Si", 0.8576, 0.1249, 0.7425], ["O", 0.4503, 0.0849, 0.7836], ["O", 0.4502, 0.4375, 0.3829], ["Si", 0.2094, 0.8862, 0.4765], ["O", 0.5311, 0.9231, 0.3969], ["B", 0.3579, 0.6756, 0.2792], ["O", 0.6927, 0.442, 0.8187], ["O", 0.1728, 0.5901, 0.8074], ["Si", 0.8342, 0.8485, 0.7585], ["Si", 0.3072, 0.827, 0.5782], ["Si", 0.015, 0.2256, 0.8475], ["O", 0.7653, 0.1356, 0.3855], ["O", 0.4492, 0.5823, 0.6906], ["O", 0.5293, 0.795, 0.531], ["O", 0.5131, 0.1377, 0.4196], ["O", 0.5861, 0.2765, 0.4905], ["O", 0.0582, 0.2701, 0.6002], ["O", 0.9004, 0.5512, 0.4006], ["O", 0.1508, 0.3704, 0.8516], ["O", 0.8407, 0.9778, 0.7311], ["B", 0.2391, 0.027, 0.6675], ["Si", 0.0145, 0.5102, 0.3951], ["B", 0.214, 0.6335, 0.3198], ["O", 0.8869, 0.4232, 0.8652], ["O", 0.1036, 0.5492, 0.4468], ["O", 0.6067, 0.6088, 0.2398], ["O", 0.6463, 0.377, 0.4082], ["B", 0.7849, 0.6046, 0.6465], ["O", 0.7633, 0.538, 0.4854], ["O", 0.2777, 0.0585, 0.276], ["O", 0.2184, 0.0271, 0.4941], ["B", 0.5838, 0.7141, 0.2437], ["H", 0.1258, 0.7838, 0.2618], ["H", 0.83, 0.0769, 0.2145], ["H", 0.0052, 0.0717, 0.2411], ["H", 0.6785, 0.4452, 0.2273], ["H", 0.0982, 0.9123, 0.9175], ["H", 0.8809, 0.699, 0.9002], ["H", 0.4432, 0.5628, 0.8571], ["H", 0.6565, 0.1286, 0.897]]}, "definitions": "The barrier for holes is the channel's valence edge less the insulator's, and that for electrons is the insulator's conduction edge less the channel's. By our own rule, the glass's valence edge passes over one filled level for every 20 anions, which in oxides usually puts it 0.2 to 0.7 eV under the highest, and with nitrogen can put it further. Its conduction edge passes over up to as many empty levels that are spread over fewer than ten atoms.", "notes_on_the_results": {"caveats": ["The barriers rest on the dipoles of the film's faces, which the potential and the assumed amount of hydrogen set, and the standard errors leave that out. The potential feels no long-range field, and nothing keeps a film unpolarised. So a stack's barriers are for the film's middle, between faces whose own can differ by up to 1 eV in the stacks that count. An insulator that is grown on a sheet may meet it quite differently, and its screening of the sheet's gap isn't included."]}, "run_times": ["r²SCAN and HSE06 on the channel in our DFT code, 2 runs (3 to 12 atoms): 24 to 45 s each on 16 vCPUs (AMD EPYC, Intel Xeon).", "melt, quench and vibrations of the glass with PET-MAD, 6 runs (114 atoms): 1,410 to 1,624 s each on 4 vCPUs (Intel Xeon).", "r²SCAN relaxation of the glass in our DFT code, 6 runs (114 atoms): 111 to 487 s each on 16 vCPUs (AMD EPYC, Intel Xeon).", "levels of the glass in our DFT code, once with HSE06 and twice with dielectric-dependent PBE0, 6 runs (114 atoms): 190 to 343 s each on 16 vCPUs (AMD EPYC).", "melt and quench of the film with PET-MAD, 16 runs (146 atoms): 2,029 to 3,299 s each on 4 vCPUs (AMD EPYC).", "relaxation of the sheet on the film with PET-MAD and D3, 16 runs (182 atoms): 322 to 1,166 s each on 4 vCPUs (AMD EPYC, Intel Xeon).", "r²SCAN+rVV10 relaxation of the stack in our DFT code, 16 runs (182 atoms): 78 to 187 s each on 16 vCPUs (AMD EPYC, Intel Xeon)."]}